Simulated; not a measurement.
{"formula": "CaIrZnAl", "space_group": "C2/m", "property": "electric field gradients and quadrupole couplings", "method": {"name": "r²SCAN", "program": "dft", "known_error": "These runs use's own PAW data, which differ from the ground state's."}, "notes": ["The gradients are for atoms at rest. Vzz is the tensor's principal value of largest size. A coupling is the size of eQVzz/h, for the isotope's tabulated quadrupole moment Q (Stone, IAEA, INDC(NDS)-0833, 2021).", "Spin–orbit coupling is left out, which can move the gradients at and beside Ir. In our tests it moved some heavy elements' by next to nothing, and Bi's in Bi₂Se₃ by over half."], "caution": "Some of these results are doubtful; see the notes after them.", "structure": {"cell": {"a": 10.578, "b": 4.073, "c": 7.284, "beta": 90.26}, "sites": [["Ca", "4i", 0.0562, 0, 0.247], ["Ir", "4i", 0.2221, 0, 0.7422], ["Zn", "4i", 0.3346, 0, 0.0559], ["Al", "4i", 0.3318, 0, 0.4382]], "relaxed_in": "r²SCAN", "starting_structure": "a calculated one from the Open Quantum Materials Database"}, "values": {"sites": {"Ca": {"Vzz_1e21_V_per_m2": -3.98, "asymmetry": 0.89, "isotope": "43Ca", "quadrupole_coupling_size_MHz": 3.93, "highest_NQR_line_MHz": 0.77}, "Ir": {"Vzz_1e21_V_per_m2": -4.76, "asymmetry": 0.03, "Vzz_axis": "at 62° to its shortest bond (to Al)", "isotope": "191Ir", "quadrupole_coupling_size_MHz": 94.0, "highest_NQR_line_MHz": 47.0}, "Zn": {"Vzz_1e21_V_per_m2": 5.68, "asymmetry": 0.6, "isotope": "67Zn", "quadrupole_coupling_size_MHz": 16.8, "highest_NQR_line_MHz": 4.74}, "Al": {"Vzz_1e21_V_per_m2": 3.05, "asymmetry": 0.23, "isotope": "27Al", "quadrupole_coupling_size_MHz": 10.8, "highest_NQR_line_MHz": 3.21}}}, "ground_state": {"method": "r²SCAN", "program": "dft", "energy_above_hull_meV_per_atom": 72, "magnetic_order": "none"}, "notes_on_the_results": {"notes": ["By Löwdin's projections in the DFT code, Ir's d orbitals hold 8.44 electrons, and dxy + dx²−y² − (dxz + dyz)/2 − dz² is +0.04, with z along the axis of Vzz. These counts move charge from anions to cations, so they compare only between sites with like neighbours, and to about 0.03 electron. A positive imbalance makes Vzz more positive, but uneven p orbitals, which aren't counted, often outweigh it.", "The gradient at Ir is less sure than the known error says.", "At Ca, Zn and Al, a coarser mesh of k-points may change the gradient by up to a quarter, or by 0.04 × 10²¹ V/m² where it is small.", "Where the asymmetry is near 1, Vzz's sign and axis say little."]}, "run_times": {"this_property": ["r²SCAN single point with electric field gradients (8 atoms, 2,560 k-points): 58 s on 16 vCPUs (Intel Xeon).", "r²SCAN single point with electric field gradients on a coarser k-mesh as a check (8 atoms, 1,296 k-points): 82 s on 4 vCPUs (Intel Xeon).", "r²SCAN single point (8 atoms, 540 k-points): 9 s on 16 vCPUs (AMD EPYC).", "Together these used 23 vCPU-minutes."]}}